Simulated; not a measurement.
{"property": "hyperfine couplings of a paramagnetic defect, as ESR and ENDOR would see them", "host": "polar orthorhombic HfO₂", "formula": "HfO2", "defect": "C on a site of O next to a vacancy of O", "symbol": "C_O–v_O", "charge": -1, "spin_S": "1/2", "lies_on": "site 1 of O's 2 kinds (3 Hf at a mean 2.10 Å in the crystal) and site 2 of O's 2 kinds (4 Hf at a mean 2.18 Å in the crystal)", "method": "Every coupling is calculated by DFT, and not measured, in the plane-wave PAW program VASP 6.6.1 (a patched build), with the tensors as in Szász, Hornos, Marsman and Gali (Phys. Rev. B 88, 075202). Each is under its method's name: the screened hybrid HSE06; DD-PBE0, an unscreened hybrid with a share of 1/ε∞ = 0.212 of exact exchange (with ε∞ from r²SCAN in our DFT code); the meta-GGA r²SCAN; or the GGA PBEsol. With less exact exchange a trapped carrier tends to spread further. The cell has 144 sites, on r²SCAN's lattice from our DFT code, with the Γ point alone, a cutoff of 400 eV and the PAW files C, Hf_sv and O. The starting structure and the spin came from an earlier search over sites, shapes and spins, in r²SCAN and HSE06 in our DFT code. HSE06 relaxed it at that spin, aiming at forces under 0.05 eV/Å. Each method was then made self-consistent at that one structure and spin, from HSE06's orbitals. The contact term includes VASP's perturbative term for the core's polarisation at C and O, which VASP finds with a GGA's potential in every method. It leaves out the frozen core's polarisation at Hf. No quadrupole coupling is given for Hf, as the field gradient there depends too much on the PAW file or on spin–orbit coupling. The calculation is scalar-relativistic, with no spin–orbit coupling, and so has no g shift and no orbital term. It has no vibrations either. Nuclear spins, moments and abundances are from EasySpin's table, after Stone (IAEA INDC(NDS)-0658 and 0650).", "lab_check": "Couplings of a host's own d metal, or of a guest like it, with spin in its d shell are hardly checked, and may be as poor as those of other transition metals. For transition-metal guests' own nuclei, the method missed its check against 28 measured couplings: HSE06's median error in a coupling's size was 39%, with 8 within 30%. DD-PBE0's was 39%, r²SCAN's 51% and PBEsol's 48%. Even the 16 d³ and d⁵ ions of V to Fe, which have little orbital moment, were all too small in size in HSE06, by 30 to 57%. The 5 d⁷ and d⁸ ions of Co, Ni and Cu, whose orbital term is left out, were all too large, by 15 to 216%. For nuclei other than transition-metal guests' own, the method passed its check against 73 measured couplings of 45 centres: HSE06's median error in a coupling's size was 7%, with 65 within 30%. DD-PBE0's was 7%, r²SCAN's 10% and PBEsol's 19%. HSE06's median error in 16 measured quadrupole couplings' sizes was 8%, and 58 of 71 centres had the point group of their source's model. Signs weren't checked, and many of the measured values were read from abstracts or from others' tables. Another 8 measured centres have no finished calculation.", "known_error": "In tests in HSE06 on a few centres, the largest coupling of the atom with the most spin changed by up to 7% in a cell twice as large (5 centres, in SiC, AlN, Si₃N₄ and HfO₂), by up to 3% with a higher cutoff and finer grids (9 centres), and by under 1% when relaxed further (10). In the first two of those tests, weaker couplings changed by up to 11% and 6%. All of those were at the Γ point. For five more centres in smaller cells of InGaZnO₄, In₂O₃ and ZnO, three of them at a mean-value point, the higher cutoff and finer grids changed none by over 4%. In narrower gaps the spin reaches further, and the errors are larger: for Se⁺ in Si, in PBEsol, 512 sites on a mesh changed the nearest Si's coupling by about 20%, and a weaker one by over a factor of two. Each PAW file was tested on a few small radicals or free ions, against all-electron X2C in PySCF in the same functional, with the coupling's operator by our own code. Each isotope below has VASP's error in a for the worst test with s-like spin, and for the worst with pure p or d spin, whose a comes from polarisation alone, where there was such a test. Those errors are percentages of the all-electron HSE06 value, and a positive one lies on the side away from zero. With p or d spin, much of r²SCAN's and PBEsol's difference from HSE06 in a is this error in the core's treatment, so b and the atoms' spins compare the functionals more fairly. The field gradients weren't tested in that way. Quadrupole couplings of B, Zn, Ga, Ge and In may be somewhat off. Searching 61 defects again, with three times the random moves, found a lower state at 7 of their 183 stable charges (4%).", "definitions": "Couplings are for H = S·A·I, with the state's whole spin S, and include the sign of the isotope's magnetic moment. The isotropic part a is the contact term. The axial part b is half of the dipolar principal value of largest size, so an axial tensor has a + 2b along its axis and a − b across it. At g = 2, 28.0 MHz splits a line by 1 mT. Vzz is the electric field gradient's principal value of largest size, and η is |Vxx − Vyy|/|Vzz|. In the methods other than HSE06, b and Vzz are from the principal values whose axes lie nearest to HSE06's. An atom's spin is the net spin, in electrons, of all the space that is nearer to it than to any other atom, so a vacancy's is shared among its neighbours. The parts by angular momentum are those within its PAW sphere, which misses much of a diffuse orbital and can take in some of a neighbour's. Places are in Å from the defect's middle. They and the axes are in the Cartesian frame of the primitive cell below. A small v is a vacancy.", "notes": ["In the search this charge was never the lowest, at any Fermi level in the gap, so it would be seen only out of equilibrium, as after light or irradiation.", "Spin lies in the d shell of Hf. Except in high-spin d⁵ and octahedral d³, the missing orbital term can change its couplings by up to a factor of three, or even their sign.", "In the search for starts this host's cell held electrons even around isovalent Zr, so a weakly held electron may be partly the host's own."], "structure_in_HSE06": {"in_words": "One C lies on a 4-fold site of O, with 4 Hf at 2.08 to 2.17 Å and 3 O at 2.62 to 2.70 Å. A 3-fold site of O is empty, 2.32 Å from the C.", "atoms_as_element_x_y_z_spin": ["C -0.33 -1.08 -0.27 0.07", "Hf -1.51 0.04 1.02 0.11", "Hf 0.84 0.00 -1.64 0.14", "Hf 1.23 2.86 1.00 0.32", "Hf -1.70 -2.17 -1.47 0.02", "Hf 1.14 -2.15 0.92 0.00", "O -0.22 -1.30 2.35 0.00", "O 2.88 1.78 0.27 0.04", "O -2.26 1.77 0.22 0.04", "O -0.19 -1.28 -2.93 0.00", "O 2.36 -0.83 -0.34 0.01", "O -0.86 1.12 2.76 0.05", "O -3.09 -0.92 -0.26 0.00", "O -0.35 3.72 -0.28 0.04", "O -0.84 1.14 -2.37 0.02"]}, "spin_on_all_atoms_by_element": {"HSE06": {"C": 0.07, "Hf": 0.63, "O": 0.3}, "DD-PBE0": {"C": 0.07, "Hf": 0.63, "O": 0.3}, "r²SCAN": {"C": 0.07, "Hf": 0.63, "O": 0.3}, "PBEsol": {"C": 0.07, "Hf": 0.62, "O": 0.31}}, "isotopes": {"¹³C": {"I": "1/2", "γ/2π_MHz/T": 10.708, "natural_abundance_percent": 1.07, "tests_on_radicals": {"with s-like spin": {"all_electron_a_in_HSE06_MHz": 288, "VASP's_error_percent": {"HSE06": 1, "r²SCAN": 9, "PBEsol": 5}}, "with pure p spin": {"all_electron_a_in_HSE06_MHz": 83.2, "VASP's_error_percent": {"HSE06": 5, "r²SCAN": 40, "PBEsol": 19}}, "VASP's_error_in_b_in_HSE06_percent": 3}}, "¹⁷⁷Hf": {"I": "7/2", "γ/2π_MHz/T": 1.728, "Q_barn": 3.37, "natural_abundance_percent": 18.6, "tests_on_radicals": {"with pure d spin": "none", "with s-like spin": {"all_electron_a_in_HSE06_MHz": 511, "VASP's_error_percent": {"HSE06": 10, "r²SCAN": 10, "PBEsol": 12}}, "VASP's_error_in_b_in_HSE06_percent": -7}}, "¹⁷O": {"I": "5/2", "γ/2π_MHz/T": -5.774, "Q_barn": -0.0256, "natural_abundance_percent": 0.038, "tests_on_radicals": {"with s-like spin": {"all_electron_a_in_HSE06_MHz": -275, "VASP's_error_percent": {"HSE06": 3, "r²SCAN": 15, "PBEsol": 6}}, "with pure p spin": {"all_electron_a_in_HSE06_MHz": -58.8, "VASP's_error_percent": {"HSE06": 5, "r²SCAN": 69, "PBEsol": 19}}, "VASP's_error_in_b_in_HSE06_percent": 2}}}, "about_the_shells": "No symmetry was imposed on the runs. The approximate point group has those of the crystal's operations that keep the nearby atoms within 0.07 Å (0.2 Å in a flexible network, if its bonds match), and the main spins and their couplings within 15%, in HSE06 or on a mesh if one was run. Spins and tensors are averaged over it, since the supercell and its k-point often have less symmetry than the defect. Where they split like nuclei by more than that, the group found is too low. A shell is the nuclei of one element that lie about as far from the defect's middle and whose principal values match within about 5% of the largest, by symmetry or by chance. Its values are their mean, and its place, neighbours and axis are those of one of them. Only the defect's own atoms, those with the most spin and the most strongly coupled are given, and none that lies nearly as close to the defect's image in the next cell. The values are for one frozen structure, whose spin can be gathered on fewer atoms than ESR finds. A real centre that hops or tunnels between like distortions shows their average, and one on another of the host's sites may differ.", "approximate_point_group": "C1", "shells": [{"nucleus": "¹³C", "count": 1, "role": "the defect's own", "place_Å": "-0.33 -1.08 -0.27", "from_the_nearest_atom_with_the_most_spin_Å": 4.42, "neighbours": "4 Hf at 2.08 to 2.17 Å", "spin_on_each_atom": {"HSE06": 0.068, "DD-PBE0": 0.068, "r²SCAN": 0.069, "PBEsol": 0.067}, "spin_in_its_sphere_in_HSE06": {"s": 0.002, "p": 0.026}, "isotropic_a_MHz": {"HSE06": 11.5, "DD-PBE0": 11.5, "r²SCAN": 16.1, "PBEsol": 9.68}, "core's_part_of_a_in_HSE06_MHz": -5.14, "axial_b_MHz": {"HSE06": 5.35, "DD-PBE0": 5.38, "r²SCAN": 5.72, "PBEsol": 4.94}, "principal_values_in_HSE06_MHz": [22.3, 6.43, 5.96], "axis_of_b_in_HSE06": "0.47 0.79 0.39"}, {"nucleus": "¹⁷⁷Hf", "count": 1, "role": "the one with the most spin in HSE06", "place_Å": "1.23 2.86 1.00", "neighbours": "6 O at 2.09 to 2.21 Å", "spin_on_each_atom": {"HSE06": 0.323, "DD-PBE0": 0.319, "r²SCAN": 0.322, "PBEsol": 0.291}, "spin_in_its_sphere_in_HSE06": {"s": 0.008, "p": 0.01, "d": 0.111}, "isotropic_a_MHz": {"HSE06": 299, "DD-PBE0": 296, "r²SCAN": 301, "PBEsol": 283}, "axial_b_MHz": {"HSE06": 16.3, "DD-PBE0": 16.4, "r²SCAN": 15.5, "PBEsol": 15.5}, "principal_values_in_HSE06_MHz": [331, 284, 281], "axis_of_b_in_HSE06": "0.55 0.78 0.31"}, {"nucleus": "¹⁷⁷Hf", "count": 1, "place_Å": "-1.70 -2.17 -1.47", "from_the_nearest_atom_with_the_most_spin_Å": 6.33, "neighbours": "6 O at 2.09 to 2.29 Å and 1 C at 2.13 Å", "spin_on_each_atom": {"HSE06": 0.019, "DD-PBE0": 0.019, "r²SCAN": 0.021, "PBEsol": 0.02}, "spin_in_its_sphere_in_HSE06": {"s": 0.001, "p": 0.001, "d": 0.016}, "isotropic_a_MHz": {"HSE06": 44.9, "DD-PBE0": 45.4, "r²SCAN": 46.8, "PBEsol": 44.4}, "axial_b_MHz": {"HSE06": 1.52, "DD-PBE0": 1.55, "r²SCAN": 1.55, "PBEsol": 1.52}, "principal_values_in_HSE06_MHz": [48.0, 43.9, 42.9], "axis_of_b_in_HSE06": "0.80 0.14 0.58"}, {"nucleus": "¹⁷⁷Hf", "count": 1, "place_Å": "0.84 0.00 -1.64", "from_the_nearest_atom_with_the_most_spin_Å": 3.91, "neighbours": "5 O at 2.09 to 2.22 Å and 1 C at 2.10 Å", "spin_on_each_atom": {"HSE06": 0.136, "DD-PBE0": 0.136, "r²SCAN": 0.134, "PBEsol": 0.135}, "spin_in_its_sphere_in_HSE06": {"s": 0.001, "p": 0.003, "d": 0.054}, "isotropic_a_MHz": {"HSE06": 22.3, "DD-PBE0": 23.4, "r²SCAN": 26.7, "PBEsol": 34.6}, "axial_b_MHz": {"HSE06": 5.52, "DD-PBE0": 5.59, "r²SCAN": 5.14, "PBEsol": 5.71}, "principal_values_in_HSE06_MHz": [33.3, 18.1, 15.5], "axis_of_b_in_HSE06": "0.10 0.77 0.63"}, {"nucleus": "¹⁷O", "count": 1, "place_Å": "-0.86 1.12 2.76", "from_the_nearest_atom_with_the_most_spin_Å": 3.24, "neighbours": "3 Hf at 2.03 to 2.15 Å", "spin_on_each_atom": {"HSE06": 0.048, "DD-PBE0": 0.048, "r²SCAN": 0.047, "PBEsol": 0.047}, "spin_in_its_sphere_in_HSE06": {"s": 0.002, "p": 0.016}, "isotropic_a_MHz": {"HSE06": -15.4, "DD-PBE0": -15.3, "r²SCAN": -17.4, "PBEsol": -14.2}, "core's_part_of_a_in_HSE06_MHz": 2.56, "axial_b_MHz": {"HSE06": -3.57, "DD-PBE0": -3.59, "r²SCAN": -3.85, "PBEsol": -3.17}, "principal_values_in_HSE06_MHz": [-22.5, -11.9, -11.7], "axis_of_b_in_HSE06": "-0.65 -0.20 0.73", "quadrupole_coupling_eQVzz/h_MHz": {"HSE06": 1.51, "DD-PBE0": 1.47, "r²SCAN": 1.4, "PBEsol": 1.27}, "η_in_HSE06": 0.71}, {"nucleus": "¹⁷O", "count": 1, "place_Å": "2.43 4.14 2.24", "from_the_nearest_atom_with_the_most_spin_Å": 2.15, "neighbours": "4 Hf at 2.13 to 2.27 Å", "spin_on_each_atom": {"HSE06": 0.016, "DD-PBE0": 0.016, "r²SCAN": 0.017, "PBEsol": 0.016}, "spin_in_its_sphere_in_HSE06": {"s": 0.002, "p": 0.01}, "isotropic_a_MHz": {"HSE06": -17.0, "DD-PBE0": -16.8, "r²SCAN": -18.2, "PBEsol": -16.2}, "core's_part_of_a_in_HSE06_MHz": 1.45, "axial_b_MHz": {"HSE06": -2.2, "DD-PBE0": -2.21, "r²SCAN": -2.32, "PBEsol": -2.03}, "principal_values_in_HSE06_MHz": [-21.4, -14.8, -14.7], "axis_of_b_in_HSE06": "0.65 0.43 0.63", "quadrupole_coupling_eQVzz/h_MHz": {"HSE06": -1.19, "DD-PBE0": -1.19, "r²SCAN": -1.21, "PBEsol": -1.12}, "η_in_HSE06": 0.67}, {"nucleus": "¹⁷O", "count": 1, "place_Å": "2.88 1.78 0.27", "from_the_nearest_atom_with_the_most_spin_Å": 2.09, "neighbours": "3 Hf at 2.06 to 2.16 Å", "spin_on_each_atom": {"HSE06": 0.043, "DD-PBE0": 0.043, "r²SCAN": 0.042, "PBEsol": 0.04}, "spin_in_its_sphere_in_HSE06": {"s": 0.001, "p": 0.011}, "isotropic_a_MHz": {"HSE06": -10.1, "DD-PBE0": -10.0, "r²SCAN": -11.6, "PBEsol": -8.97}, "core's_part_of_a_in_HSE06_MHz": 1.9, "axial_b_MHz": {"HSE06": -2.78, "DD-PBE0": -2.79, "r²SCAN": -3.09, "PBEsol": -2.48}, "principal_values_in_HSE06_MHz": [-15.6, -7.48, -7.14], "axis_of_b_in_HSE06": "0.76 0.57 0.30", "quadrupole_coupling_eQVzz/h_MHz": {"HSE06": 1.33, "DD-PBE0": 1.28, "r²SCAN": 1.16, "PBEsol": 1.03}, "η_in_HSE06": 0.55}, {"nucleus": "¹⁷O", "count": 1, "place_Å": "-2.26 1.77 0.22", "from_the_nearest_atom_with_the_most_spin_Å": 3.74, "neighbours": "3 Hf at 2.05 to 2.17 Å", "spin_on_each_atom": {"HSE06": 0.041, "DD-PBE0": 0.041, "r²SCAN": 0.04, "PBEsol": 0.039}, "spin_in_its_sphere_in_HSE06": {"s": 0.001, "p": 0.011}, "isotropic_a_MHz": {"HSE06": -9.16, "DD-PBE0": -9.01, "r²SCAN": -10.5, "PBEsol": -7.33}, "core's_part_of_a_in_HSE06_MHz": 1.81, "axial_b_MHz": {"HSE06": -2.62, "DD-PBE0": -2.64, "r²SCAN": -2.92, "PBEsol": -2.41}, "principal_values_in_HSE06_MHz": [-14.4, -6.62, -6.47], "axis_of_b_in_HSE06": "0.99 0.12 -0.10", "quadrupole_coupling_eQVzz/h_MHz": {"HSE06": 1.68, "DD-PBE0": 1.63, "r²SCAN": 1.53, "PBEsol": 1.43}, "η_in_HSE06": 0.44}], "agreement_between_methods": {"about": "Each is against HSE06. The overlap is 1 − Σ|s − s′|/Σ(|s| + |s′|) over all atoms, and is 1 where their spins are the same. The counts and the mean are over the shells above that have a principal value of 5 MHz or more in HSE06, and the mean is of the changes' sizes, in the principal value whose axis lies nearest to that of HSE06's largest. DD-PBE0 has nearly HSE06's share of exact exchange in this host, so their agreement is little test.", "DD-PBE0": {"overlap_of_the_atoms'_spins": 0.99, "shells_with_the_same_sign_of_a": "8 of 8", "same_strongest_shell": true, "mean_change_in_the_largest_principal_value_percent": 1}, "r²SCAN": {"overlap_of_the_atoms'_spins": 0.98, "shells_with_the_same_sign_of_a": "8 of 8", "same_strongest_shell": true, "mean_change_in_the_largest_principal_value_percent": 11}, "PBEsol": {"overlap_of_the_atoms'_spins": 0.96, "shells_with_the_same_sign_of_a": "8 of 8", "same_strongest_shell": true, "mean_change_in_the_largest_principal_value_percent": 12}}, "host_crystal": {"space_group": "Pca2_1", "primitive_cell_Å": ["0.0000 5.0301 0.0000", "0.0000 0.0000 5.0588", "5.2461 0.0000 0.0000"], "supercell_matrix": [[-2, 1, -1], [1, -2, -1], [-1, -2, 1]], "nearest_image_Å": 12.4}, "run_times": ["a rough start in PBEsol or PBEsol+U, an HSE06 relaxation, and the couplings in HSE06 and then in the three other methods, in VASP (143 atoms): 7,340 s on 16 vCPUs (AMD EPYC)."]}